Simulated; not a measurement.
{"formula": "Ba5CaTe6", "space_group": "C2/m", "property": "infrared spectrum", "method": {"name": "r²SCAN+rVV10, from the harmonic vibrations at Γ and the Born charges, with the response to a field in r²SCAN", "program": "dft", "known_error": "In our tests of r²SCAN on 200 measured infrared and Raman lines of 41 crystals, half of the frequencies were within 1.6% and nine in ten within 7%, soft ones worst, but no intensity was compared with a measurement."}, "notes": ["By symmetry, the optical modes are 7Ag + 8Bg, seen in Raman spectra alone; and 7Au + 11Bu, seen in infrared spectra alone.", "Only a few kinds of bond are examined in naming a mode's motion, so it may also stretch others.", "The lines are at their harmonic, transverse frequencies. Stability away from Γ wasn't calculated. Intensities are areas, averaged over directions and for a mole of the formula as it's written. A relative one has the largest as 100, and is null where symmetry forbids the line. Brackets give the direction of the field that is absorbed. Only the main shares of the kinetic energy are given.", "The values leave out spin–orbit coupling.", "The remaining notes are on the crystal's structure and ground state.", "The gap in r²SCAN+rVV10 is typically 20 to 30% too narrow, by our tests.", "With spin–orbit coupling a gap in r²SCAN+rVV10 is usually too narrow, so it needn't be nearer the real one than the gap without."], "caution": "Some of these results are doubtful; see the notes after them.", "values": {"infrared_active_lines": 18, "strongest_line_cm-1": 110, "its_intensity_km_per_mol": 296, "total_intensity_km_per_mol": 1977, "highest_polar_longitudinal_frequency_cm-1": 162, "lines": [{"frequency_cm-1": 57, "symmetry": "Bg", "relative_intensity": null, "raman_active": true, "kinetic_energy": "Ba 50%, Te 50%"}, {"frequency_cm-1": 59, "symmetry": "Bu (⊥ b)", "relative_intensity": 0, "raman_active": false, "kinetic_energy": "Ba 60%, Te 40%"}, {"frequency_cm-1": 59, "symmetry": "Ag", "relative_intensity": null, "raman_active": true, "kinetic_energy": "Te 52%, Ba 48%"}, {"frequency_cm-1": 59, "symmetry": "Bg", "relative_intensity": null, "raman_active": true, "kinetic_energy": "Te 59%, Ba 41%"}, {"frequency_cm-1": 64, "symmetry": "Bu (⊥ b)", "relative_intensity": 2, "raman_active": false, "kinetic_energy": "Ba 50%, Te 49%"}, {"frequency_cm-1": 65, "symmetry": "Au (∥ b)", "relative_intensity": 3, "raman_active": false, "kinetic_energy": "Te 51%, Ba 47%"}, {"frequency_cm-1": 65, "symmetry": "Bg", "relative_intensity": null, "raman_active": true, "kinetic_energy": "Ba 51%, Te 49%"}, {"frequency_cm-1": 70, "symmetry": "Bu (⊥ b)", "relative_intensity": 17, "raman_active": false, "kinetic_energy": "Te 67%, Ba 29%"}, {"frequency_cm-1": 72, "symmetry": "Ag", "relative_intensity": null, "raman_active": true, "kinetic_energy": "Te 87%"}, {"frequency_cm-1": 76, "symmetry": "Bg", "relative_intensity": null, "raman_active": true, "kinetic_energy": "Te 58%, Ba 42%"}, {"frequency_cm-1": 76, "symmetry": "Bu (⊥ b)", "relative_intensity": 28, "raman_active": false, "kinetic_energy": "Ba 63%, Te 35%", "motion": "stretches Ba–Te"}, {"frequency_cm-1": 78, "symmetry": "Au (∥ b)", "relative_intensity": 15, "raman_active": false, "kinetic_energy": "Ba 77%, Te 20%"}, {"frequency_cm-1": 85, "symmetry": "Ag", "relative_intensity": null, "raman_active": true, "kinetic_energy": "Te 75%, Ba 25%"}, {"frequency_cm-1": 85, "symmetry": "Bu (⊥ b)", "relative_intensity": 34, "raman_active": false, "kinetic_energy": "Ba 79%, Te 19%", "motion": "stretches Ba–Te"}, {"frequency_cm-1": 86, "symmetry": "Au (∥ b)", "relative_intensity": 28, "raman_active": false, "kinetic_energy": "Te 59%, Ba 41%"}, {"frequency_cm-1": 91, "symmetry": "Ag", "relative_intensity": null, "raman_active": true, "kinetic_energy": "Te 87%"}, {"frequency_cm-1": 92, "symmetry": "Bg", "relative_intensity": null, "raman_active": true, "kinetic_energy": "Ba 54%, Te 46%", "motion": "stretches Ba–Te"}, {"frequency_cm-1": 94, "symmetry": "Bg", "relative_intensity": null, "raman_active": true, "kinetic_energy": "Te 51%, Ba 49%", "motion": "stretches Ba–Te"}, {"frequency_cm-1": 96, "symmetry": "Au (∥ b)", "relative_intensity": 2, "raman_active": false, "kinetic_energy": "Te 97%"}, {"frequency_cm-1": 97, "symmetry": "Ag", "relative_intensity": null, "raman_active": true, "kinetic_energy": "Te 62%, Ba 38%", "motion": "stretches Ba–Te"}, {"frequency_cm-1": 99, "symmetry": "Bu (⊥ b)", "relative_intensity": 31, "raman_active": false, "kinetic_energy": "Te 64%, Ba 35%", "motion": "stretches Ba–Te"}, {"frequency_cm-1": 103, "symmetry": "Bu (⊥ b)", "relative_intensity": 55, "raman_active": false, "kinetic_energy": "Ba 64%, Ca 23%"}, {"frequency_cm-1": 107, "symmetry": "Au (∥ b)", "relative_intensity": 91, "raman_active": false, "kinetic_energy": "Te 63%, Ba 35%", "motion": "stretches Ba–Te"}, {"frequency_cm-1": 108, "symmetry": "Ag", "relative_intensity": null, "raman_active": true, "kinetic_energy": "Te 80%, Ba 20%", "motion": "stretches Ba–Te"}, {"frequency_cm-1": 110, "symmetry": "Bu (⊥ b)", "relative_intensity": 100, "raman_active": false, "kinetic_energy": "Te 52%, Ba 45%", "motion": "stretches Ba–Te"}, {"frequency_cm-1": 111, "symmetry": "Au (∥ b)", "relative_intensity": 25, "raman_active": false, "kinetic_energy": "Te 55%, Ba 42%", "motion": "stretches Ba–Te"}, {"frequency_cm-1": 111, "symmetry": "Bg", "relative_intensity": null, "raman_active": true, "kinetic_energy": "Ba 63%, Te 37%", "motion": "stretches Ba–Te"}, {"frequency_cm-1": 112, "symmetry": "Bu (⊥ b)", "relative_intensity": 92, "raman_active": false, "kinetic_energy": "Te 54%, Ba 46%", "motion": "stretches Ba–Te"}, {"frequency_cm-1": 112, "symmetry": "Ag", "relative_intensity": null, "raman_active": true, "kinetic_energy": "Te 57%, Ba 43%", "motion": "stretches Ba–Te"}, {"frequency_cm-1": 115, "symmetry": "Bg", "relative_intensity": null, "raman_active": true, "kinetic_energy": "Ba 50%, Te 50%", "motion": "stretches Ba–Te"}, {"frequency_cm-1": 132, "symmetry": "Bu (⊥ b)", "relative_intensity": 54, "raman_active": false, "kinetic_energy": "Ca 87%", "motion": "stretches Ca–Te"}, {"frequency_cm-1": 134, "symmetry": "Au (∥ b)", "relative_intensity": 59, "raman_active": false, "kinetic_energy": "Ca 88%", "motion": "stretches Ca–Te"}, {"frequency_cm-1": 142, "symmetry": "Bu (⊥ b)", "relative_intensity": 35, "raman_active": false, "kinetic_energy": "Ca 70%, Ba 29%", "motion": "stretches Ca–Te"}]}, "structure": {"cell": {"a": 8.469, "b": 14.666, "c": 8.464, "beta": 109.54}, "sites": [["Ba", "2a", 0, 0, 0], ["Ba", "4g", 0, 0.3306, 0], ["Ba", "4h", 0, 0.1658, 0.5], ["Ca", "2d", 0, 0.5, 0.5], ["Te", "4i", 0.2625, 0, 0.7427], ["Te", "8j", 0.2396, 0.3404, 0.7407]], "relaxed_in": "r²SCAN+rVV10", "starting_structure": "a calculated one from the Alexandria database"}, "ground_state": {"method": "r²SCAN+rVV10", "program": "dft", "energy_above_hull_meV_per_atom": 24, "magnetic_order": "none"}, "notes_on_the_results": {"notes": ["The second strongest line, at 112 cm⁻¹, is 92% as strong as the strongest, so a small error could make them change places.", "The Born charges, as means over directions and each element's atoms, are 2.53 for Ba, 2.42 for Ca and −2.51 for Te."]}, "run_times": {"this_property": ["r²SCAN+rVV10 finite-difference Γ-point phonons with their ground state (12 atoms, 36 k-points): 2.4 min on 16 vCPUs (AMD EPYC).", "r²SCAN DFPT permittivity and Born charges with their ground state (12 atoms, 36 k-points, further k-points of its own for the field's response): 47 s on 16 vCPUs (AMD EPYC).", "Together these used 51 vCPU-minutes."]}}